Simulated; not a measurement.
{"material": "amorphous W₆₀Si₂₀N₂₀", "nominal_atomic_percent": {"N": 20, "Si": 20, "W": 60}, "how_its_cells_were_made": "The learned potential PET-MAD-S 1.6 cooled 6 melts of about 100 atoms (starting temperature 3800 to 4300 K) at 84 to 95 K/ps, with its pressure corrected to DFT's, to 45% of their starting temperature, and then to 300 K in a few ps. VASP, in r²SCAN at one k-point, without spin, then relaxed each glass's atoms and volume at 0 K. Springs keep nitrogen atoms from pairing while a cell is hot, so a real melt might lose that nitrogen as gas. So fast a quench leaves more disorder than a real glass has, and the composition may really crystallise or unmix. A quench can leave far fewer Si–N bonds than a sputtered film has.", "cell": "Number 5 of 6. One cell's values scatter about the glass's.", "atoms_in_the_cell": {"N": 20, "Si": 20, "W": 60}, "structure": {"method": "A learned potential's quench, relaxed in r²SCAN by VASP.", "cubic_cell_side_angstrom": 11.126, "positions_angstrom": {"N": [[5.07, 7.18, 4.05], [10.79, 6.21, 0.57], [4.7, 0.25, 6.3], [6.95, 2.02, 0.63], [0.86, 0.02, 2.77], [4.21, 2.68, 0.81], [0.3, 2.85, 4.78], [5.42, 8.4, 1.54], [2.14, 7.61, 3.24], [5.89, 8.28, 7.56], [7.3, 8.65, 5.1], [6.55, 8.1, 10.28], [0.4, 4.64, 6.7], [1.19, 4.92, 3.83], [0.52, 0.37, 5.5], [10.04, 9.32, 4.53], [3.4, 0.43, 1.03], [6.16, 10.95, 3.96], [7.59, 7.1, 2.57], [3.65, 4.37, 5.71]], "Si": [[1.73, 10.17, 5.5], [5.86, 4.63, 10.23], [1.24, 9.5, 0.46], [8.09, 5.49, 5.62], [10.17, 8.48, 8.32], [9.72, 3.75, 8.87], [9.37, 1.28, 2.79], [5.75, 3.17, 3.48], [2.35, 5.12, 1.28], [0.56, 2.03, 9.91], [9.84, 9.49, 11.0], [8.11, 0.35, 6.74], [4.63, 10.3, 9.53], [10.22, 7.19, 6.18], [6.66, 0.55, 9.27], [9.36, 5.0, 2.43], [10.06, 2.94, 0.46], [3.36, 2.05, 8.33], [8.28, 10.08, 1.92], [1.94, 6.18, 8.84]], "W": [[3.45, 8.06, 4.95], [3.14, 10.53, 7.47], [6.94, 1.1, 2.52], [5.23, 0.93, 0.19], [10.6, 4.77, 4.96], [0.51, 6.3, 2.49], [10.56, 9.43, 2.53], [5.98, 10.26, 7.39], [8.43, 7.55, 9.83], [9.96, 1.66, 5.27], [3.01, 4.02, 3.8], [0.73, 4.6, 10.63], [8.53, 10.17, 8.88], [5.83, 4.18, 5.75], [9.04, 5.22, 10.81], [0.66, 8.09, 4.57], [5.78, 2.73, 8.1], [6.61, 9.69, 0.28], [8.19, 3.42, 3.95], [1.32, 3.64, 8.11], [3.87, 7.14, 2.22], [1.14, 1.09, 7.31], [4.08, 4.81, 7.73], [6.0, 9.01, 3.43], [10.54, 5.92, 8.16], [8.6, 0.68, 11.1], [0.03, 0.65, 0.99], [4.09, 10.61, 4.54], [3.41, 3.65, 10.31], [1.63, 1.48, 4.08], [5.81, 6.85, 5.97], [2.58, 0.55, 10.24], [1.29, 8.35, 7.25], [7.29, 3.92, 1.35], [2.62, 8.73, 9.68], [6.45, 6.65, 0.71], [3.69, 6.37, 10.59], [0.13, 3.34, 2.7], [3.84, 9.55, 0.78], [9.25, 7.4, 1.31], [8.85, 7.65, 4.16], [9.78, 1.39, 8.27], [3.97, 1.6, 2.69], [7.68, 2.81, 9.97], [4.68, 4.49, 1.61], [0.26, 7.49, 10.28], [6.32, 1.37, 5.38], [2.22, 9.75, 2.92], [3.85, 7.61, 7.59], [5.84, 6.85, 9.02], [7.95, 7.93, 7.03], [7.49, 5.16, 8.12], [0.36, 10.51, 9.26], [1.93, 5.91, 6.33], [8.27, 3.0, 6.74], [3.78, 2.2, 5.81], [2.06, 2.42, 1.15], [6.41, 5.72, 3.43], [10.25, 10.17, 6.44], [8.27, 10.4, 4.34]]}}, "density": {"method": "The volume that VASP's r²SCAN gave after the learned potential's quench.", "known_error": "Against 31 measured amorphous metals it was 3% high on average, and its root-mean-square error in a change was 9%.", "g_per_cm3": 14.3}, "resistivity": {"method": "Calculated by the Kubo–Greenwood formula, in r²SCAN without spin, by our plane-wave PAW DFT code, at 500 eV on a shifted 3×3×3 mesh. The formula's delta function is broadened to a half-width of 0.1 eV at 1/e of its height. The conductivity is averaged over the axes. The structure is VASP's relaxed one, with no thermal motion, so the temperature enters only by the Fermi function. Spin–orbit coupling, localisation beyond the cell, and a real sample's impurities, voids and surfaces are left out.", "known_error": "It narrowly missed our bar on 93 measured amorphous metals with under 40% of Mn, Fe and Co. It was about 10% low on average, and the root-mean-square error of the logarithm was 26% (32% among films), against 53% for one constant. By a split made afterwards, the 71 that are based on transition metals give 21% against 28%, with 83% of clearly different pairs in the right order, where our bar is 85%. All ten that measure over 300 µΩ cm came out at 0.4 to 0.7 of that. Only one of the 93 held nitrogen, and none was a boride or phosphide of an early transition metal.", "cautions": ["Some of these results are doubtful; see the notes after them."], "at_300_k_microohm_cm": 227.0, "at_other_broadenings_microohm_cm": {"0.05 eV": 276.0, "0.2 eV": 210.0, "0.4 eV": 194.0}, "notes_on_the_results": {"cautions": ["In this cell, the program found no broadening at which the conductivity is level at 300 K.", "Halving or doubling the broadening changes it by over a fifth, so it isn't converged.", "The ten checked alloys that were calculated at over 200 µΩ cm came out at 0.5 to 1.4 of their measured values, and mostly too low."]}}, "density_of_states": {"method": "Our sums over the same levels, in r²SCAN without spin, by our plane-wave PAW DFT code, each broadened by exp(−x²/s²) with s = 0.15 eV, and counting both spins.", "known_error": "It wasn't checked against measurements. A measured Sommerfeld coefficient is larger than the bare one, by the electrons' coupling to vibrations and spins.", "at_the_fermi_level_per_ev_and_atom": 0.43}, "run_times": ["r²SCAN ground state and Kubo–Greenwood sums in our DFT code (100 atoms): 151 s on 16 vCPUs (AMD EPYC)."]}